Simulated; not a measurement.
{"formula": "MnPd8Ge2", "space_group": "Cm", "property": "plasma frequency and Fermi velocity", "method": {"name": "r²SCAN", "program": "The DFT code and BoltzTraP2 26.3.1", "known_error": "In our tests on 28 metals, its plasma frequencies missed the measured ones by 13% in the median and were mostly too high, most of all in the magnets Fe and FeSn, at 1.7 and 2.6 times the measured."}, "notes": ["BoltzTraP2 interpolated the bands from 3652 irreducible k-points. The sums over the Fermi surface are at 300 K, without spin–orbit coupling. The plasma frequency is Drude's, unscreened. All electrons are taken to have one mean free path λ, which isn't calculated. Correlations that make electrons heavier are left out.", "These are the figures of the magnetic order that is given, and can change much with that order.", "The remaining notes are on the crystal's structure and ground state.", "r²SCAN can give a metal moments that are too large, or that the real one lacks, and can choose the wrong order."], "caution": "The crystal's structure or ground state is in some doubt; see the notes after the results.", "values": {"plasma_frequency_eV": 3.51, "rms_fermi_velocity_1e5_m_per_s": 4.19, "resistivity_times_mean_free_path_1e-16_ohm_m2": 18.2, "lowest_plasma_frequency_eV": 3.03, "highest_plasma_frequency_eV": 4.3, "resistivity_times_mean_free_path_along_best_axis_1e-16_ohm_m2": 13.0, "resistivity_times_mean_free_path_along_worst_axis_1e-16_ohm_m2": 23.0}, "structure": {"cell": {"a": 6.934, "b": 12.867, "c": 4.653, "beta": 126.01}, "sites": [["Mn", "2a", 0, 0, 0], ["Pd", "2a", 0.3569, 0, 0.6948], ["Pd", "2a", 0.5838, 0, 0.4024], ["Pd", "4b", 0.246, 0.3077, 0.7658], ["Pd", "4b", 0.2593, 0.1719, 0.2526], ["Pd", "4b", 0.4674, 0.3827, 0.4727], ["Ge", "4b", 0.0284, 0.3392, 0.0457]], "relaxed_in": "r²SCAN", "starting_structure": "a calculated one from the Alexandria database"}, "ground_state": {"method": "r²SCAN", "program": "dft", "energy_above_hull_meV_per_atom": 58, "magnetic_order": "antiferromagnetic", "kind_of_order_is_decided_in_this_method": false}, "notes_on_the_results": {"notes": ["The plasma frequency is 4.30 eV at 4° from c, 3.05 at 4° from the normal to the bc plane and 3.03 along b, with a root mean square of 3.51. On their own k-mesh, these sums have 0.41 states per eV and atom at the Fermi level.", "The resistivity times λ is 13.0 × 10⁻¹⁶ Ω m² along c, 22.4 along b and 23.0 normal to the bc plane, with a harmonic mean of 18.2.", "The remaining notes are on the crystal's structure and ground state.", "The magnetic order is undecided, since the lowest states are too close to rank with confidence."]}, "run_times": {"this_property": ["r²SCAN single point with band energies, 34 runs (22 atoms, 264 k-points, spin-polarised): from 1.9 min (bands at 160 k-points) to 9.2 min (bands at 244 k-points) on 16 vCPUs, summing to 3.2 h.", "BoltzTraP2, band interpolation and Boltzmann transport, 4 runs (22 atoms, 20 bands): from 6 s (84 irreducible k-points) to 20 s (1,350 irreducible k-points) on 4 vCPUs (AMD EPYC), summing to 41 s.", "BoltzTraP2, band interpolation and Boltzmann transport (22 atoms, 20 bands, 3,652 irreducible k-points): 58 s on 32 vCPUs (AMD EPYC).", "Together these used 51 vCPU-hours."]}}